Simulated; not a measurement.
{"formula": "Ca5Rh3", "space_group": "P6_3/mcm", "property": "optical response and colour of a metal", "method": {"name": "r²SCAN", "program": "dft", "known_error": "In our tests on 21 metals, its reflectance near 633 nm missed the measured one by 4 percentage points in the median, but by 19 to 28 in copper, TiN and AuAl₂, and in an earlier test by 38 in VN."}, "notes": ["The spectrum is that of independent particles, without local fields or spin–orbit coupling. The free electrons' damping isn't calculated, but taken as 0.1 eV. The transitions between bands are smeared by 0.1 eV, and their lifetimes, which would smooth peaks and dips, are left out.", "A reflectance is a flat surface's at normal incidence, and the colour is that of its mirror reflection in daylight. They and ε are means over polarisations. The film is free-standing and has that mean ε, and the sunlight is AM1.5G. The sphere is far smaller than the wavelength, and a value for a range is a mean over photon energy. The dip is the lowest clear local minimum from 390 to 750 nm, and its place is only rough.", "The lowest plasmon is taken as the first energy at which ε₁ rises through zero with an ε₂ under 2, or under 5 if that zero is sharp. The strongest peak of energy loss can lie far higher."], "structure": {"cell": {"a": 8.389, "c": 6.277}, "sites": [["Ca", "4d", "1/3", "2/3", 0], ["Ca", "6g", 0.2634, 0, 0.25], ["Rh", "6g", 0.6044, 0, 0.25]], "relaxed_in": "r²SCAN", "starting_structure": "a calculated one from the Open Quantum Materials Database"}, "values": {"unscreened_plasma_energy_of_free_electrons_eV": 2.79, "least_unscreened_plasma_energy_over_polarisations_eV": 1.54, "polarisation_of_plasmon_and_onset": "along c", "lowest_plasmon_eV": 5.63, "interband_onset_eV": null, "reflectance_percent": {"450 nm": 45, "550 nm": 46, "633 nm": 52, "650 nm": 53}, "permittivity_at_633_nm": {"ε1": -2.7, "ε2": 13}, "dip_in_reflectance": {"wavelength_nm": 430, "reflectance_percent": 45}, "interband_ε2": {"0.5 eV": 62, "0.75 eV": 33, "1 eV": 27, "1.25 eV": 22, "1.5 eV": 19, "2 eV": 12, "3 eV": 11, "5 eV": 3.3}, "plasmonic_quality_−ε1/ε2_at_633_nm": 0.21, "colour_CIELAB": {"L*": 74, "a*": 4, "b*": 2, "C*": 4}, "sunlight_absorbed_by_an_opaque_piece_percent": 44, "daylight_through_a_10_nm_film_percent": 36, "width_of_hyperbolic_range_eV": 0.0, "absorption_of_a_small_sphere_in_water_um2_per_um3": {"400 to 700 nm": 22, "700 to 1350 nm": 6.6}, "mean_interband_ε2_from_800_to_2500_nm": 30}, "ground_state": {"method": "r²SCAN", "program": "dft", "energy_above_hull_meV_per_atom": 62, "magnetic_order": "none"}, "notes_on_the_results": {"notes": ["The free electrons' plasma energy is 2.79 eV (1.5 across c and 4.3 along c). The plasmon is given for light polarised along c, where the crystal conducts best. With the transitions between bands, the lowest plasmon lies at 5.63 eV, where that polarisation's ε₁ rises through zero and ε₂, with the free electrons' part, is 2.0. By axis, the lowest plasmons are: none under 8 eV (a zero at 0.16 eV is too damped) across c and 5.63 eV along c.", "Up to 8 eV, the mean ε₂ of the transitions between bands has a local peak of 2.9 at 7.2 eV. For light polarised along c, the ε₂ of the transitions between bands is already over 1 at 0.3 eV, the lowest energy that is looked at, so no onset is given. A clear window, in which it stays under 1 just above the plasmon, is looked for only where the plasmon lies under 5 eV.", "The absorption of a small sphere of it in water has no strong, clear peak between 0.5 and 5 eV, but rises to 143 μm² per μm³ by 5 eV. The sphere's plasmon needs ε₁ near −3.5 and a small ε₂.", "From 0.3 eV, the lowest energy that is looked at, to 1.66 eV, ε₁ is negative for one polarisation and positive for another, and that is the widest of several such stretches. But to count as hyperbolic it has to be larger in size than ε₂ in both, and no such range is 0.05 eV wide. Within that stretch it comes nearest at 0.33 eV, where ε is 31 + 47i across c and −99 + 147i along c."]}, "run_times": {"this_property": ["r²SCAN single point with independent-particle optics (16 atoms, 189 k-points, 289 bands, k·p interpolation between the k-points): 5.5 min on 4 vCPUs (Intel Xeon)."]}}